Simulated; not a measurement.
{"film": "amorphous InGaZnO₄ of low density (5.53 g/cm³)", "defect": "one H in an oxygen vacancy", "method": "Plane-wave PAW DFT in VASP 6.6.1, with the potentials In_d, Ga_d_GW, Zn, O and H, at 450 eV, in a periodic amorphous cell of about 72 metal atoms, made self-consistent at the one k-point (¼, ¼, ¼). Each run begins with a rough one in PBEsol, which in a charged cell gives a BRMIX warning, as it starts from neutral atoms. Every run is a single point at a structure that r²SCAN relaxed in our DFT code, in a cell that a learned potential had quenched. A defect's structure is a minimum from a search about one site. It needn't be the lowest there, nor its charge the stable one. The cell has one defect for about 100 O, and a uniform background cancels any charge. Its O are matched to the perfect film's by the least movement, which also names any vacant site, and a distance from the defect is from the nearest of that site and its H. r²SCAN and LAK are meta-GGAs, and HSE06 is a screened hybrid. A shift is a core electron's binding energy, as XPS sees it, less its element's mean in the perfect cell. An initial-state shift has no hole, and is that of the depth of r²SCAN's 1s level, for the metals too. A shift with the hole comes from the cost in total energy of taking an electron from one atom's O 1s, In 3d, Ga 2p or Zn 2p shell and out of the cell, while the valence electrons relax, without spin, and the atoms and the other core electrons are held. That cost less the 1s level's depth is set against its mean over eight O, or two atoms of that metal, drawn at random from the perfect cell, and the difference is added to the initial-state shift. A defect's cell is aligned with the perfect one on the levels of the half of the atoms that lie furthest from the defect. The atoms described are any hydroxyl's O, the nearest metal to any H on metal and, where electrons are trapped, the nearby metal or pair of metals whose spheres gain most s electrons in r²SCAN. Beside an H, those must also match the metals that hold the electrons in our DFT code. If that leaves no O or no metal, the most changed one is added, which is that within 4 Å whose 1s level the defect moves most, up or down. In, Ga and Zn count as bonded to O within 2.65, 2.35 and 2.5 Å, and to H within 2.45, 2.2 and 2.25, and H to O within 1.3.", "film's_making": "The film is modelled by 8 cubic, periodic and stoichiometric cells of 168 atoms, with no surface and no hydrogen of their own. A learned potential cooled each from a melt, at 10 K/ps from 1,900 to 700 K, in a swollen box that it then released, which left it less dense, with wider voids. r²SCAN relaxed the cells to zero pressure, though a cube keeps a shear stress of about 1 GPa, and aged them: it put a vacancy (neutral, and +2) or a proton at each O, or a hydride beside each metal atom, relaxed, undid that and relaxed again, and kept any form that was over 0.04 eV lower with no O–O or metal–metal bond. A wider search can still find lower ones. A sputtered or ALD film isn't made so, and its structure may differ.", "known_errors": "An initial-state shift can have the wrong sign beside a defect: in our first 450 or so defects, r²SCAN's hole added 0.4 to 1.0 eV at a hydroxyl, and took 0.3 to 1.0 eV from a metal with trapped electrons, 0.2 ± 0.1 from a hydride's metal and 0.1 ± 0.2 from an O beside a vacancy. Beside a charged defect that was alone, with no free carriers, the shifts would be roughly 0.2 eV higher for each positive charge and lower for each negative one, which can be 100% of them, and that isn't added. The few drawn atoms leave the zero of the shifts with a hole unsure by about 0.04 eV, or 8% of a shift of 0.5 eV. In five defects' cells, a cutoff of 600 eV or four k-points moved r²SCAN's shifts by at most 0.01 eV, or 2% of their mean size. Between gases, such shifts were within about 5% of those of PySCF with all electrons, though each metal had only two or three gases. No larger cell was tried, and no second code has repeated a film.", "lab_check": "Against hydroxyls' measured O 1s shifts in eight crystalline hydroxides and oxyhydroxides, r²SCAN's were 14% (0.16 eV) off on average, mostly too small, which passes our bar of 25%. LAK's and HSE06's were 12% off. In amorphous InGaZnO₄, ZnGa₂O₄ and ZnAl₂O₄, seven separations of O 1s from a metal's line, less the same in that metal's own oxide, were 92% (0.23 eV) off in r²SCAN, which misses that bar, though the sources themselves scatter by 0.1 to 0.3 eV. The shifts of metal–metal bonds in GaSe and InSe had the right sign and were 33% too small, but are too few for a test. No shift at a vacancy or a hydride was checked.", "series": "XPS shifts: single H atoms in oxygen vacancies in amorphous InGaZnO₄ of low density (5.53 g/cm³)", "cell": {"name": "cell 6, site 156, from a later search", "atoms_with_no_defect": "In24 Ga24 Zn24 O96", "side_Å": 13.27, "film's_density_g/cm³": 5.53}, "charge": "−1", "hydrogen_is": "H on metal", "metals_about_the_vacant_site_in_the_perfect_film": "In3Zn", "atoms_within_4_Å_of_the_defect_or_described_below,_by_their_numbers_in_this_cell,_xyz_in_Å": "the vacant site: -0.54 0.14 1.22; H 167: 0.00 0.00 0.00; Zn 61: 0.68 -1.38 0.53; In 23: 0.44 1.84 0.06; O 131: -1.58 2.19 0.62; In 5: -2.71 1.05 1.96; In 22: -1.61 -1.36 2.90; O 133: -1.02 -2.39 1.11; O 73: 1.32 -2.01 -1.25; O 101: 1.16 2.05 2.08; O 113: 2.47 1.12 -0.38; In 19: -0.16 1.53 3.66; O 94: 1.31 -2.03 2.22; O 95: -1.23 -0.86 -2.71; Zn 53: 2.60 -0.39 -1.70; O 85: -0.26 2.52 -1.87; O 117: -0.36 -0.40 4.32; Zn 58: -2.18 2.42 -1.14; In 10: -0.39 0.97 -3.30; O 142: -1.98 2.57 3.34; Ga 47: -2.71 -2.49 0.22; O 107: -3.55 -1.71 1.88; O 143: 1.60 0.25 -3.32; Zn 56: 3.12 1.31 1.55; In 3: -0.35 -2.74 -2.51; O 162: -3.61 -1.16 -0.78; Ga 25: -3.04 -0.57 -2.43", "about_this_form": ["In r²SCAN this form's highest filled level lies over the conduction edge or within 0.3 eV of it, so in a larger cell the band may take its electrons.", "Its H is bonded as at charge +1, and metals nearby trap the two further electrons. Except in Ga-rich films with no In, such forms nearly always lie over their site's form at +1 in HSE06, even with the Fermi level at the conduction edge."], "atoms": [{"line": "O 1s of atom 94", "is": "the most changed O within 4 Å", "neighbours_(and_how_many_O_each_metal_has)": "Ga at 1.82 Å (4 O), Zn at 1.91 Å (3 O), Zn at 2.04 Å (5 O)", "from_the_defect_Å": 3.03, "in_the_perfect_film": "Ga at 1.83 Å (4 O), Zn at 2.05 Å (4 O), Zn at 2.08 Å (5 O), In at 2.30 Å (6 O)", "moved_from_there_Å": 0.3, "initial-state_shift_in_r²SCAN_eV": -0.56, "of_which_the_change_from_the_perfect_film_eV": -0.57, "shift_with_the_hole_eV": {"r²SCAN": -0.65, "LAK": -0.63, "HSE06": -0.71}}, {"line": "Zn 2p of atom 61", "is": "the nearest metal to an H on metal", "neighbours": "O at 1.91, 1.99 and 2.06 Å; H at 1.63 Å; nearest metal Zn at 2.71 Å", "from_the_defect_Å": 1.63, "in_the_perfect_film": "O at 1.94, 1.98, 2.05 and 2.07 Å; nearest metal Zn at 2.83 Å", "moved_from_there_Å": 0.15, "initial-state_shift_in_r²SCAN_eV": 0.63, "of_which_the_change_from_the_perfect_film_eV": 0.1, "shift_with_the_hole_eV": {"r²SCAN": 0.27, "LAK": 0.27, "HSE06": 0.24}}, {"line": "In 3d of atom 5", "is": "a metal with a share of the trapped electrons", "neighbours": "O at 2.09, 2.10 and 2.18 Å; nearest metal In at 2.81 Å", "from_the_defect_Å": 2.47, "in_the_perfect_film": "O at 2.06, 2.10, 2.13, 2.14 and 2.40 Å; nearest metal Ga at 3.22 Å", "moved_from_there_Å": 0.23, "s_electrons_gained_in_r²SCAN": 0.15, "initial-state_shift_in_r²SCAN_eV": 0.03, "of_which_the_change_from_the_perfect_film_eV": -0.05, "shift_with_the_hole_eV": {"r²SCAN": -0.55, "LAK": -0.57, "HSE06": -0.6}}, {"line": "In 3d of atom 22", "is": "a metal with a share of the trapped electrons", "neighbours": "O at 2.12, 2.14, 2.15 and 2.22 Å; nearest metal In at 2.81 Å", "from_the_defect_Å": 2.49, "in_the_perfect_film": "O at 2.06, 2.07, 2.16, 2.17, 2.30 and 2.40 Å; nearest metal Zn at 2.86 Å", "moved_from_there_Å": 0.53, "s_electrons_gained_in_r²SCAN": 0.09, "initial-state_shift_in_r²SCAN_eV": 0.06, "of_which_the_change_from_the_perfect_film_eV": 0.43, "shift_with_the_hole_eV": {"r²SCAN": -0.4, "LAK": -0.42, "HSE06": -0.46}}], "other_atoms_within_4_Å": {"columns": "the atom (and its neighbours), its distance from the defect in Å, its initial-state shift in r²SCAN, and the change in that from the perfect film, in eV", "rows": ["In 23 (5 O and 1 H, was 6 O) 1.89 0.08 -0.05", "O 131 (In2Zn) 2.38 -0.48 -0.27", "O 133 (InGaZn2) 2.57 -0.12 -0.04", "O 73 (InGaZn2) 2.70 0.35 -0.23", "O 101 (In3Zn) 2.70 0.28 0.04", "O 113 (In2Zn2) 2.74 0.23 -0.14", "In 19 (4 O) 2.84 0.08 0.10", "O 95 (In2Ga) 3.10 0.10 -0.17", "Zn 53 (4 O, was 5 O) 3.13 -0.11 0.00", "O 85 (In3Zn) 3.15 0.09 -0.16", "O 117 (In2Zn) 3.16 -0.31 -0.12", "Zn 58 (4 O) 3.45 -0.18 -0.12", "In 10 (5 O, was 4 O) 3.46 0.13 -0.04", "O 142 (In2Ga) 3.53 -0.16 -0.13", "Ga 47 (5 O, was 4 O) 3.55 -0.13 -0.38", "O 107 (InGaZn, was In2Zn) 3.59 -0.67 -0.20", "O 143 (InGaZn) 3.70 -0.07 -0.04", "Zn 56 (4 O) 3.72 0.12 -0.10", "In 3 (5 O) 3.73 -0.03 -0.16", "O 162 (InGa2) 3.87 0.37 -0.38", "Ga 25 (4 O) 3.93 0.09 -0.12"]}, "initial-state_shifts_in_r²SCAN_of_the_cell's_95_O": {"mean_change_from_the_perfect_film_of_the_13_within_4_Å_eV": -0.19, "greatest_eV": {"here": 0.84, "at_the_same_sites_in_the_perfect_film": 0.86}, "number_over_+0.8_eV": {"here": 1, "at_the_same_sites_in_the_perfect_film": 1}}, "rough_addition_to_the_shifts_beside_the_defect_if_it_were_alone,_with_no_background_or_free_carriers,_as_a_point_charge_in_the_film's_calculated_static_permittivity_eV": -0.23, "mean_seconds_for_one_hole_on_16_vCPUs,_with_the_last_two_starting_from_r²SCAN's_orbitals": {"the start in PBEsol": 239, "r²SCAN": 389, "LAK": 440, "HSE06": 2482}, "run_times": ["r²SCAN ground state, with core levels and field gradients, in VASP, 2 runs (168 atoms): 539 to 847 s each on 16 vCPUs (Intel Xeon).", "single points with a core hole in r²SCAN, then LAK, then HSE06, in VASP, 4 runs (168 atoms): 3,021 to 4,811 s each on 16 vCPUs (AMD EPYC, Intel Xeon).", "LAK ground state, with core levels and field gradients, in VASP (168 atoms): 726 s on 16 vCPUs (Intel Xeon).", "HSE06 ground state, with core levels and field gradients, in VASP (168 atoms): 3,218 s on 16 vCPUs (AMD EPYC)."]}